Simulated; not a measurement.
{"formula": "Sr3Co2O6", "space_group": "C2/c", "property": "relaxed structure and formation energy", "method": {"name": "r²SCAN+U (U = 2.3 eV on Co)", "program": "dft", "known_error": "On oxides and halides with a U in our tests, it missed measured formation enthalpies by 0.03 eV per atom and volumes by 1% on average. Its competing phases and elements may have used one too. Put on one zero, their energies agreed within 0.13 meV per atom in nine of ten, but about one magnetic run in fifty ended in another state."}, "notes": ["A learned potential took the relaxation's first steps, and DFT finished it. No distortion of lower symmetry was looked for, except any that an order of spins or orbitals brings, so the crystal may be unstable against one.", "The hull is built from a list of measured and predicted phases of these elements, in the same method. Most of those were relaxed by a learned potential and then loosely by DFT, which in a few left the potential's cell as it was.", "The energies of the metals with a U, and of O₂, F₂ and Cl₂, each have a shift that is fitted to measured formation enthalpies.", "A label such as Sr1 counts that element's sites, in the structure's order.", "The formation energy is relative to fcc Sr (ferromagnetic in r²SCAN+U, unlike the real metal; the moments lower it by about 8 meV per atom), Co's fitted energy and O₂'s fitted energy.", "Its gap is called direct or indirect in the zone of the magnetic cell, which is twice as large as the crystal's primitive cell and folds its bands.", "In our tests on oxides, the gap in r²SCAN with a U missed measured ones by 0.5 eV on average, and was about as often too wide as too narrow.", "r²SCAN+U can choose the wrong magnetic order, or give one to a crystal that really has none.", "With a U, an order of the d orbitals can distort a crystal far more than it really does."], "caution": "Some of these results are doubtful; see the notes after them.", "structure": {"cell": {"a": 9.001, "b": 9.531, "c": 6.512, "beta": 95.2}, "sites": [["Sr", "4e", 0, 0.1171, 0.25], ["Sr", "8f", 0.1872, 0.4331, 0.3802], ["Co", "4c", 0.25, 0.25, 0], ["Co", "4e", 0, 0.7448, 0.25], ["O", "8f", 0.0609, 0.3431, 0.0254], ["O", "8f", 0.1255, 0.0937, 0.9061], ["O", "8f", 0.2225, 0.3124, 0.7173]], "relaxed_in": "r²SCAN+U (U = 2.3 eV on Co)", "before_relaxation": {"source": "a calculated one from the Materials Project", "space_group": "R-3c", "cell": {"a": 9.601, "c": 10.707}, "sites": [["Sr", "18e", 0.3694, 0, 0.25], ["Co", "6a", 0, 0, 0.25], ["Co", "6b", 0, 0, 0], ["O", "36f", 0.0208, 0.1666, 0.3838]]}}, "values": {"formation_energy_eV_per_atom": -2.287, "energy_above_hull_meV_per_atom": 0, "band_gap_eV": 1.6, "gap_is_direct": true, "least_direct_gap_eV": 1.6, "density_g_per_cm3": 5.69, "volume_Å3_per_atom": 12.64, "magnetic_order": "antiferromagnetic", "kind_of_order_is_decided_in_this_method": false, "net_moment_μB_per_formula_unit": 0.0, "dimensions_of_bonding": 3, "is_polar": false, "nearest_neighbours_Å": {"Co–O": 1.93, "Sr–O": 2.47}, "neighbours": {"Sr1 and Sr2": "8 O at 2.47 to 2.69 Å", "Co1": "6 O (4 at 1.93 and 2 at 1.94 Å) [CoO₆ octahedron, angles 84 to 96°]", "Co2": "6 O (2 at 2.01, 2 at 2.10 and 2 at 2.11 Å) [distorted CoO₆ trigonal prism]", "O1, O2 and O3": "2 Co at 1.93 to 2.11 Å (82 to 84° apart) and 4 Sr at 2.47 to 2.69 Å"}, "shortest_distances_of_other_pairs_Å": {"Co–Co": 2.66, "Sr–Co": 3.12, "Sr–Sr": 3.49}, "lowest_mixture_of_other_formulas": [{"formula": "Sr2Co2O5", "space_group": "Pnma", "share_of_atoms": 0.818, "formation_energy_eV_per_atom": -2.108, "structure_is_from": "the Materials Project"}, {"formula": "SrO", "space_group": "Fm-3m", "share_of_atoms": 0.182, "formation_energy_eV_per_atom": -3.05, "structure_is_from": "the Materials Project"}], "energy_above_that_mixture_meV_per_atom": -8}, "measured": ["Measured on Sr3Co2O6 (R-3c): saturation moment per atom 0.4091 μB (powder, in a saturating field, SQUID magnetometry)."], "notes_on_the_results": {"notes": ["The crystal's relaxation began in space group R-3c with 22 atoms in the primitive cell, and didn't keep that symmetry.", "Another structure of this formula, one from the Materials Project in space group R-3c, lies 1 meV per atom above the crystal, which counts as a tie, and has nearly the same volume.", "Occupations of the d shells' natural orbitals, out of 1 for each spin, with U = 2.3 eV on Co: Co2, majority 1.00 × 5 and minority 0.99, 0.38, 0.37, 0.12, 0.11; Co1, majority 0.99, 0.98, 0.97, 0.37, 0.36 and minority 0.99 × 3, 0.34, 0.33.", "The electrons with a U may settle in several states, and this is the lowest that a search found in this cell. The orbitals with a U have less symmetry than the starting structure, and the atoms were free to follow."]}, "run_times": {"relaxation_and_ground_state": ["The learned potential PET-OMat, first guess at the structure, which DFT may not use (22 atoms): 7 s on 4 vCPUs (AMD EPYC).", "r²SCAN+U single point (22 atoms, 54 k-points, spin-polarised): 33 s on 4 vCPUs (AMD EPYC).", "r²SCAN+U search for the lowest filling of the orbitals, 3 runs (22 atoms, spin-polarised, light settings): from 2.2 min (12 k-points) to 21 min (3×3×3 k-mesh) on 4 vCPUs (AMD EPYC), summing to 30 min.", "r²SCAN+U search for the lowest filling of the orbitals (44 atoms, 6 k-points, spin-polarised, light settings): 2.1 min on 16 vCPUs (AMD EPYC).", "r²SCAN+U single point, 14 runs (22 atoms): from 9 s (36 k-points, light settings) to 96 s (54 k-points, spin-polarised) on 4 vCPUs (AMD EPYC), summing to 11 min.", "r²SCAN+U single point, 19 runs (spin-polarised, light settings): from 11 s (22 atoms, 96 k-points) to 2.4 min (88 atoms, 12 k-points) on 16 vCPUs, summing to 14 min.", "r²SCAN+U relaxation, 5 runs (spin-polarised): from 24 s (22 atoms, 36 k-points, 7 steps) to 2.3 min (44 atoms, 72 k-points, 2 steps) on 16 vCPUs (AMD EPYC), summing to 6.4 min.", "r²SCAN+U single point with band energies, 3 runs (44 atoms, 72 k-points, spin-polarised): from 72 s (bands at 30 k-points) to 1.9 min (bands at 85 k-points) on 16 vCPUs (AMD EPYC), summing to 4.6 min.", "Together these used 9.9 vCPU-hours."]}}